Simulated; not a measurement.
{"formula": "Mg2NiCu", "space_group": "Fm-3m", "property": "orbital make-up of the electronic states", "method": {"name": "r²SCAN, with Löwdin's projections of the states", "program": "our DFT code", "known_error": "In our tests on 61 crystals, our DFT code and VASP agreed within 0.05 eV on a centre and 1 point on a share nine times in ten, but another choice of orbitals often changes a share by 10 to 60% of itself, and typically moves a centre by 0.1 eV, or by 0.3 for an early metal's d and 0.7 for a metal's p."}, "notes": ["Our DFT code projects the states on free atoms' orbitals, made orthogonal by Löwdin's method, and our own script averages over energy, so counts and shares are approximate.", "A shell's centre is the mean energy of the middle 80% of its filled states, over all its element's atoms, and its marks are the means around their 10% and 90% points. Its count includes its share of the bonds, so a formally empty shell has one too.", "Energies are from the Fermi level, and states are counted down to −12 eV. A shell may have gaps between its marks, so its centre is a mean and needn't be a level. Weight in a distant band can pull a mark far out, and the centre too.", "Densities of states are of both spins, and are converged to about 5%, except beside narrow peaks and in dips. Those at the Fermi level are averaged over about 0.1 eV, so beside a steep edge they take in its tail."], "caution": "Some of these results are doubtful; see the notes after them.", "structure": {"cell": {"a": 6.133}, "sites": [["Mg", "8c", 0.25, 0.25, 0.25], ["Ni", "4a", 0, 0, 0], ["Cu", "4b", 0.5, 0.5, 0.5]], "relaxed_in": "r²SCAN", "starting_structure": "a calculated one from the Alexandria database"}, "values": {"filled_shells": {"Ni 3d": {"electrons_per_atom": 9.1, "centre_eV": -1.46, "lower_mark_eV": -2.4, "upper_mark_eV": -0.9}, "Cu 3d": {"electrons_per_atom": 9.9, "centre_eV": -3.25, "lower_mark_eV": -3.8, "upper_mark_eV": -2.5}}, "states_at_the_fermi_level_per_eV_per_atom": 0.41, "mean_states_per_eV_per_atom_in_ranges_from_the_fermi_level": {"−1.5 to 0 eV": 1.17, "−0.3 to 0 eV": 0.45, "0 to 0.3 eV": 0.38, "0 to 1.5 eV": 0.31}, "shares_at_the_fermi_level_percent": {"Ni 3d": 35, "Cu 3d": 4, "the rest": 61}, "states_at_the_fermi_level_per_eV_per_atom_of_its_element": {"Ni 3d": 0.57, "Cu 3d": 0.068}}, "ground_state": {"method": "r²SCAN", "program": "our DFT code", "energy_above_hull_meV_per_atom": 66, "magnetic_order": "none"}, "notes_on_the_results": {"notes": ["Within 1.5 eV of the Fermi level the density of states, per eV and atom and averaged over about 0.1 eV, is highest (3.75) at −1.35 eV. It stays above half of that from −1.83 to −1.18 eV, which reaches beyond those 1.5 eV. Within 1.5 eV of the Fermi level it is lowest (0.25) at +1.25 eV.", "The rest of the states lies in shells that aren't named, such as most elements' outer s, or in no orbital, as between the atoms. At the Fermi level it is so large that the named shells are a poor description. Most metals' empty p shells aren't projected on, so their neighbours' counts and shares take in part of that weight."]}, "run_times": {"this_property": ["Our DFT code, r²SCAN single point with density of states (4 atoms, 10×10×10 k-mesh, 19×19×19 k-mesh for the density of states): 12 s on 4 vCPUs (AMD EPYC)."]}}